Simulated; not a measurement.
{"step": "CH2NH* → CHNH* + H*", "face": "tetragonal MoSi₂(112)", "about": "Part of a network of reactions for the thermal atomic layer deposition of MoSi2 on itself. The slab was cut from the crystal at rev-vdW-DF2's lattice (a = 3.215, c = 7.867 Å), and is 8.3 Å thick, with its lowest 57% of atoms held and Si outermost. In rev-vdW-DF2 it had the lowest surface energy of 19 endings of 9 low-index faces that aren't polar, each in its smallest cell, at chemical potentials midway between those of the film's equilibria with its two neighbouring solids. In rev-vdW-DF2's tests of this slab with Cl, CO and an adatom, a finer k-mesh than the energies' moved an energy of adsorption by up to 0.02 eV (1.8%), a wider cell (where the site was the same) by 0.03 eV (2.3%), and more held layers by 0.09 eV (7.4%), where the percentages are of those energies' mean size. Its outer atoms shift off their symmetric places, in patterns that lie within 0.02 eV a cell of one another. The film is taken to be this form of the crystal, though it may grow in another, or be amorphous.", "method": "Plane-wave PAW DFT in our DFT code. rev-vdW-DF2 made the structures and vibrations, from starts that learned potentials proposed, and r²SCAN+rVV10, optB88-vdW and RPBE are single points on those structures. optB88-vdW is close kin to rev-vdW-DF2, so their agreement shows little, and RPBE has no dispersion, so it binds large fragments too weakly. A star marks what is adsorbed. Each fragment is alone in its cell on a clean face, where a film that grows is crowded and rough. Energies are electronic, with no zero-point energy unless they say so. The slab is Mo24Si60, with its lowest 48 atoms held, in a cell of 1.24 nm² by 25 Å, with a dipole correction. Its k-mesh is 2×2 shifted for structures and 3×3 for energies, which are extrapolated from a Gaussian smearing of 0.2 eV. Each energy had a search for lower electronic states. rev-vdW-DF2's also tested for a magnet, and the other methods have spin only where it found one. Wavenumbers are with the slab held still, so by the reduced mass the stretch of a bond to one of its atoms is too low, by up to about half where that atom is much the lighter. Reactants and products are each at their lowest found, and apart, from runs that aren't among those timed here. Free molecules and solids were relaxed in rev-vdW-DF2 too, in cells and meshes of their own, and each method has one cutoff for them and the slab. Atoms count as bonded within 1.22 times the sum of their covalent radii plus 0.1 Å, and hollows of different stacking aren't told apart.", "search": "The learned potential PET-MAD began 18 scans and 40 guesses with the bonds half made, and refined the lowest, which it also tried at 24 other places. Another learned potential climbed from 32 copies of the lowest tops. DFT tried 3 of the lowest paths, and a lower one may exist. Moves between sites and conformers are taken to be faster than the step. One calculator jumped between all these structures, which is the likely cause of any warning on its trajectory's energy.", "known_errors": ["Against 15 barriers of small molecules on Ru, Rh, Ir and NiAl, derived from measurements (three are those of functionals that match molecular beams, one of them RPBE), the mean absolute error was 0.41 eV (46% of the mean size) in rev-vdW-DF2, 0.50 (55%) in r²SCAN+rVV10, 0.35 (39%) in optB88-vdW and 0.16 (18%) in RPBE. On average rev-vdW-DF2 put the 7 from the gas 0.56 eV (77%) too low, the 5 splittings on the surface 0.29 eV (31%) too low and the 3 recombinations 0.28 eV (22%) too high. In rev-vdW-DF2, 29 differences between them of over 0.2 eV (0.87 on average) were 58% off, and 86% had the right sign. So rev-vdW-DF2 missed our pass mark (0.2 eV and 25%, with differences under 50% off and 85% right in sign). RPBE met it. Trends between faces are barely tested. No measured case had a halogen, a precursor or a large ligand, or was on Mo or a silicide.", "A random 162 steps were searched again on PET-MAD alone, about three times as hard and from another seed. In rev-vdW-DF2 its top was over 0.1 eV lower (about 14% of a typical barrier) in 24, and that much higher in 11. Only 10 of the lower ones were converged saddles that lead to the products, and those were at most 0.5 eV lower.", "As a test of the program alone, VASP made r²SCAN+rVV10 single points on the same structures for 1099 steps of smaller fragments without spin. Its barriers differed from our DFT code's by a mean 0.004 eV (0.6% of their mean size), and by at most 0.03."], "outcome": "The top is a saddle that was converged on DFT's forces, with a negative curvature along its mode. DFT relaxations from its two sides gave the structures before and after it. Those could stop at 0.05 eV/Å, so either may be a shelf and no true minimum.", "top_above_the_reactants_eV": {"rev-vdW-DF2": 1.14, "r²SCAN+rVV10": 1.27, "optB88-vdW": 1.16, "RPBE": 1.1, "range": "0.17 eV, 15% of their mean size (0.13 eV without RPBE)"}, "top_above_the_free_molecule_eV": {"rev-vdW-DF2": -0.62, "r²SCAN+rVV10": -0.7, "optB88-vdW": -0.6, "RPBE": -0.02, "range": "0.68 eV, 140% of their mean size (0.10 eV without RPBE)", "signs": "too near zero to tell"}, "reaction_energy_eV": {"rev-vdW-DF2": 0.31, "r²SCAN+rVV10": 0.33, "optB88-vdW": 0.33, "RPBE": 0.4, "range": "0.09 eV, 26% of their mean size (0.02 eV without RPBE)", "signs": "agree"}, "rates": {"about": "By transition-state theory, at kT/h over the highest in free energy of the top and the two sides, with no tunnelling, diffusion or count of equivalent paths. Where two fragments meet, a constant is per site, and is to be multiplied by both coverages. The adsorbate's atoms vibrate harmonically on a rigid slab, with imaginary modes and those under 50 cm⁻¹ raised to that, which understates the entropy of what is loosely bound.", "°C": [200, 300, 400], "forward": {"rev-vdW-DF2_zero_point_change_to_the_top_eV": -0.16, "rev-vdW-DF2_prefactor_over_the_top_at_300_°C_per_s": "5.5e+12", "log10_rate_constant_per_s": {"rev-vdW-DF2": [2.3, 4.1, 5.5], "r²SCAN+rVV10": [0.8, 2.9, 4.5], "optB88-vdW": [2.0, 3.9, 5.3], "RPBE": [2.6, 4.5, 5.7], "range": [1.8, 1.6, 1.2], "range_without_RPBE": [1.5, 1.2, 1.0]}}, "backward": {"rev-vdW-DF2_zero_point_change_to_the_top_eV": -0.03, "rev-vdW-DF2_prefactor_over_the_top_at_300_°C_per_s": "8.0e+12", "log10_rate_constant_per_s": {"rev-vdW-DF2": [4.4, 5.9, 7.0], "r²SCAN+rVV10": [3.1, 4.9, 6.1], "optB88-vdW": [4.3, 5.9, 6.9], "RPBE": [5.7, 7.0, 7.9], "range": [2.6, 2.1, 1.8], "range_without_RPBE": [1.3, 1.0, 0.9]}}, "from_the_gas": {"about": "Of an ideal gas that is trapped at every collision, and then either leaves or takes this step, on 15 sites a nm².", "collisions_per_site_and_s_at_10_Pa": [15000.0, 14000.0, 13000.0], "log10_chance_per_collision": {"rev-vdW-DF2": [0.0, 0.0, -0.1], "r²SCAN+rVV10": [0.0, 0.0, 0.0], "optB88-vdW": [0.0, 0.0, -0.1], "RPBE": [-3.8, -3.9, -3.9], "range": [3.8, 3.9, 3.9], "range_without_RPBE": [0.0, 0.0, 0.1]}}}, "in_rev-vdW-DF2": {"apart": {"CH2NH*": "C to 1 Si; N to 1 Si", "CHNH*": "C to 1 Mo and 1 Si; N to 1 Si", "H*": "H to 1 Si"}, "along_the_path": {"before": {"eV_against_the_top_on_the_structures_mesh": -0.85, "parting_C1–H3_Å": 1.1, "bonded": "C to 1 Si; N to 1 Si"}, "top": {"eV_against_the_top_on_the_structures_mesh": 0.0, "parting_C1–H3_Å": 1.63, "bonded": "C to 1 Si; H to 1 Si; N to 1 Si"}, "after": {"eV_against_the_top_on_the_structures_mesh": -0.6, "parting_C1–H3_Å": 3.01, "bonded": "C to 1 Si; H to 1 Si; N to 1 Si"}}, "at_the_top": {"bonds_to_the_slab_Å": {"C1–Si(s)": [1.96], "H3–Si(s)": [1.67], "N4–Si(s)": [1.87]}, "own_bonds_Å": {"C1–H2": 1.1, "C1–N4": 1.34, "N4–H5": 1.02}, "bader_charge_e": -1.36, "bader_charges_e": {"C1": -0.01, "H2": 0.06, "H3": -0.38, "N4": -1.42, "H5": 0.38}, "work_function_eV": {"clean": 4.58, "with_it": 4.0}, "largest_move_of_a_slab_atom_Å": 0.35, "wavenumbers_cm-1": "849i 170 276 365 441 502 570 793 921 1086 1244 1295 1418 2984 3407", "structure_Å": "C1 0.00 0.00 1.64; H2 -0.05 -0.63 2.54; H3 1.57 -0.39 1.45; N4 -0.28 1.30 1.75; H5 -0.30 1.77 2.66; Si(s) -0.20 -0.45 -0.26; Si(s) 2.30 -0.92 0.05; Si(s) -0.64 2.05 0.07"}}, "notes": ["No barrier was sought between the gas and its adsorbed state."], "run_times": ["a search for a fragment's poses with the learned potential PET-MAD (89 atoms): 186 s on 16 vCPUs (AMD EPYC).", "a search for a step's saddles with the learned potential PET-MAD (89 atoms): 1,077 s on 16 vCPUs (AMD EPYC).", "rev-vdW-DF2 search for a saddle and its ends in our DFT code, with the learned potential PET-MAD choosing the steps, 2 runs (89 atoms): 718 to 829 s each on 16 vCPUs (AMD EPYC, Intel Xeon).", "rev-vdW-DF2 relaxation of a slab in our DFT code (84 atoms): 23 s on 16 vCPUs (AMD EPYC).", "rev-vdW-DF2 single point on a slab in our DFT code, with a search for lower electronic states, 3 runs (84 to 89 atoms): 16 to 403 s each on 16 vCPUs (AMD EPYC).", "r²SCAN+rVV10 single point on a slab in our DFT code, with a search for lower electronic states, 2 runs (84 to 89 atoms): 92 to 199 s each on 16 vCPUs (AMD EPYC).", "optB88-vdW single point on a slab in our DFT code, with a search for lower electronic states, 2 runs (84 to 89 atoms): 29 to 61 s each on 16 vCPUs (AMD EPYC).", "RPBE single point on a slab in our DFT code, with a search for lower electronic states, 2 runs (84 to 89 atoms): 41 to 47 s each on 16 vCPUs (AMD EPYC).", "searches for saddles and their ends with a learned potential, and not DFT (89 atoms): 23 s on one shared H100.", "rev-vdW-DF2 force constants of an adsorbate by finite differences in our DFT code (89 atoms): 607 s on 16 vCPUs (Intel Xeon)."]}